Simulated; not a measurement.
{"material": "amorphous Hf₀.₇Nb₀.₃O₁.₈₄N₀.₂ on InGaAs₂", "family": "amorphous insulators on silicon, germanium and other cubic channels", "design": {"channel": "InGaAs2", "host": "Hf", "guest": "Nb", "share": 0.3, "nitrogen": 0.1}, "what": "one cell of amorphous Hf₀.₇Nb₀.₃O₁.₈₄N₀.₂", "formula": "Hf23Nb10N6O62", "method": "Quenched from the melt with the learned potential PET-MAD, which also gave the vibrations, and relaxed with its cell in r²SCAN (our DFT code). The gap with vibrations is from one snapshot, so its difference from the gap at rest is noisy. A gap is at Γ. It passes over one filled level for every 20 anions, and up to as many empty ones that are spread over fewer than ten atoms. The optical permittivity is from r²SCAN in VASP.", "check_against_measurements": {"summary": "This method failed its check, against internal photoemission from one group on 12 channels and photoemission from seven groups on silicon. Between channels, a change in the insulator's conduction edge over the channel's valence edge was 0.68 eV off (root mean square), where 0.5 was allowed and predicting no change gives 0.70. A change of insulator was 0.69 eV off for electrons, against 0.64, and 0.87 for holes, against 0.92. Without silica, both were about twice as far off as predicting no change. Against internal photoemission, the conduction edges of insulators other than silica lay 0.5 eV too low on silicon, on average, and 0.5 eV too high on germanium. Barriers for holes were 0.7 eV too high on average, and Al₂O₃'s and HfO₂'s on silicon 0.9 to 2.3 eV too high. Nine of the alloy channels weren't compared, SiGe among them. The channel's gap, which the barrier for electrons subtracts, is unchecked, as are the density, the permittivity and the bonds.", "properties": {}}, "caveats": ["By our own rule, a cell is partly crystallised if its cations' strongest Bragg peak is over half a perfect crystal's. Glassy ones have 0.15 to 0.4 of it, and some lie between.", "The hybrid's gaps of these glasses can miss those of real films by about 2 eV either way. Silica's is 9.9 eV against a measured 8.9 (Afanas'ev and Stesmans, 2000)."], "quench_ps": 13.8, "partly_crystallised": false, "density_g_cm3": 6.761, "optical_permittivity_zz": 4.111, "gap_ev": {"r2scan": 3.412, "hse06": 4.329, "dielectric_dependent_pbe0": 5.033, "dielectric_dependent_pbe0_with_vibrations": 5.129}, "cations": {"Hf": {"anions_around": 6.087, "median_bond_angstrom": 2.102}, "Nb": {"anions_around": 5.2, "median_bond_angstrom": 1.97}}, "largest_force_left_ev_angstrom": 0.033, "structure_from_learned_potential": {"lattice_angstrom": [[11.472, 0.0, 0.0], [0.0, 11.472, 0.0], [0.0, 0.0, 11.472]], "sites_fractional": [["O", 0.7889, 0.7805, 0.1576], ["Hf", 0.3634, 0.8924, 0.506], ["Hf", 0.7436, 0.3827, 0.6664], ["O", 0.0956, 0.3071, 0.8919], ["Hf", 0.4066, 0.6229, 0.6008], ["O", 0.0156, 0.8757, 0.6041], ["O", 0.6742, 0.0487, 0.323], ["Hf", 0.7544, 0.6033, 0.2368], ["O", 0.3568, 0.3334, 0.1382], ["O", 0.6588, 0.3587, 0.8145], ["Hf", 0.2, 0.5591, 0.2488], ["O", 0.1389, 0.7317, 0.2634], ["O", 0.2318, 0.1392, 0.9918], ["O", 0.906, 0.3973, 0.7388], ["O", 0.6973, 0.7262, 0.3533], ["Hf", 0.4767, 0.4661, 0.1279], ["O", 0.9017, 0.1536, 0.2784], ["O", 0.0622, 0.9288, 0.1857], ["Hf", 0.7206, 0.3827, 0.9895], ["O", 0.942, 0.063, 0.4946], ["N", 0.74, 0.1928, 0.005], ["Hf", 0.6898, 0.6197, 0.5035], ["N", 0.3592, 0.5916, 0.1936], ["O", 0.8943, 0.1744, 0.7993], ["N", 0.5304, 0.8471, 0.2456], ["O", 0.3615, 0.9888, 0.3454], ["O", 0.14, 0.5618, 0.4361], ["O", 0.3401, 0.7705, 0.3724], ["O", 0.7377, 0.7862, 0.5806], ["O", 0.3304, 0.3738, 0.9098], ["Nb", 0.8555, 0.0984, 0.94], ["Nb", 0.4034, 0.1681, 0.5703], ["Nb", 0.1394, 0.0102, 0.0364], ["O", 0.8509, 0.7039, 0.8099], ["O", 0.4515, 0.5593, 0.7505], ["O", 0.4901, 0.4022, 0.3075], ["O", 0.1254, 0.9228, 0.9165], ["Nb", 0.6895, 0.8976, 0.2451], ["O", 0.3206, 0.476, 0.561], ["Hf", 0.6591, 0.1734, 0.1748], ["O", 0.0547, 0.307, 0.4197], ["O", 0.2822, 0.2477, 0.4786], ["O", 0.5141, 0.619, 0.458], ["O", 0.7978, 0.5523, 0.6361], ["Nb", 0.6096, 0.9303, 0.9445], ["Hf", 0.7921, 0.1337, 0.4248], ["N", 0.6495, 0.9945, 0.1107], ["O", 0.1381, 0.0626, 0.3736], ["Hf", 0.8712, 0.8791, 0.5021], ["Hf", 0.1023, 0.0243, 0.5558], ["O", 0.1806, 0.8805, 0.4688], ["Hf", 0.816, 0.7479, 0.9747], ["Nb", 0.0544, 0.1897, 0.3101], ["O", 0.7821, 0.5763, 0.0349], ["Hf", 0.9655, 0.7827, 0.2282], ["O", 0.4931, 0.7993, 0.5973], ["O", 0.2511, 0.4062, 0.331], ["Nb", 0.9342, 0.58, 0.7485], ["O", 0.1513, 0.2301, 0.1894], ["O", 0.9348, 0.5959, 0.2249], ["N", 0.6226, 0.9644, 0.7755], ["O", 0.2784, 0.9472, 0.134], ["O", 0.459, 0.9615, 0.9913], ["Nb", 0.0319, 0.2734, 0.7541], ["Hf", 0.9709, 0.5303, 0.0577], ["O", 0.7371, 0.004, 0.5414], ["O", 0.7448, 0.2652, 0.5389], ["Hf", 0.4474, 0.9871, 0.1705], ["O", 0.6276, 0.3489, 0.1305], ["Hf", 0.4688, 0.4061, 0.8192], ["Hf", 0.1102, 0.7213, 0.5183], ["O", 0.4967, 0.2297, 0.4473], ["Hf", 0.4745, 0.6853, 0.2949], ["Hf", 0.2103, 0.8991, 0.2899], ["Hf", 0.2184, 0.3083, 0.0269], ["O", 0.964, 0.7467, 0.4196], ["O", 0.4381, 0.2577, 0.6964], ["O", 0.8864, 0.3825, 0.0393], ["O", 0.5891, 0.5896, 0.1873], ["Hf", 0.3731, 0.2754, 0.3092], ["O", 0.6084, 0.4547, 0.5772], ["O", 0.097, 0.1415, 0.686], ["Nb", 0.1876, 0.4085, 0.4966], ["O", 0.009, 0.5462, 0.8859], ["N", 0.7396, 0.503, 0.3817], ["O", 0.7156, 0.2593, 0.3182], ["O", 0.1132, 0.3729, 0.6395], ["Hf", 0.6272, 0.371, 0.4159], ["O", 0.8051, 0.9368, 0.939], ["O", 0.0487, 0.635, 0.6543], ["O", 0.8527, 0.9077, 0.3275], ["O", 0.1329, 0.4711, 0.1099], ["O", 0.4975, 0.0196, 0.5564], ["O", 0.9879, 0.0986, 0.0307], ["O", 0.2761, 0.7346, 0.5979], ["Nb", 0.6191, 0.9165, 0.6263], ["O", 0.4836, 0.1569, 0.2055], ["O", 0.2858, 0.0376, 0.5886], ["O", 0.6354, 0.7755, 0.9596], ["O", 0.5449, 0.4675, 0.9655], ["O", 0.9732, 0.7254, 0.0495]]}, "structure_after_r2scan": {"lattice_angstrom": [[11.729, -0.114, 0.004], [-0.114, 11.205, -0.222], [0.004, -0.222, 11.425]], "sites_fractional": [["O", 0.7855, 0.7786, 0.1612], ["Hf", 0.3649, 0.8939, 0.5047], ["Hf", 0.745, 0.385, 0.664], ["O", 0.1083, 0.3222, 0.888], ["Hf", 0.4062, 0.6302, 0.6053], ["O", 0.022, 0.8878, 0.6057], ["O", 0.6675, 0.0459, 0.3296], ["Hf", 0.7453, 0.601, 0.2335], ["O", 0.3508, 0.3131, 0.1463], ["O", 0.6582, 0.358, 0.8104], ["Hf", 0.2062, 0.559, 0.2512], ["O", 0.1351, 0.7289, 0.256], ["O", 0.2274, 0.1391, 0.9784], ["O", 0.9023, 0.3986, 0.7422], ["O", 0.6829, 0.7267, 0.3524], ["Hf", 0.4684, 0.4519, 0.1137], ["O", 0.8978, 0.1473, 0.2712], ["O", 0.0616, 0.933, 0.1916], ["Hf", 0.7205, 0.3811, 0.9846], ["O", 0.949, 0.0687, 0.4881], ["N", 0.7419, 0.1844, 0.0017], ["Hf", 0.6856, 0.6211, 0.5079], ["N", 0.3612, 0.582, 0.1897], ["O", 0.9022, 0.1717, 0.7975], ["N", 0.5247, 0.8418, 0.2458], ["O", 0.3618, 0.9876, 0.3462], ["O", 0.1403, 0.5643, 0.4366], ["O", 0.3393, 0.7619, 0.37], ["O", 0.7397, 0.7921, 0.5804], ["O", 0.3551, 0.3954, 0.9448], ["Nb", 0.8564, 0.0926, 0.9345], ["Nb", 0.4022, 0.1743, 0.5784], ["Nb", 0.1382, 0.0106, 0.0355], ["O", 0.8508, 0.7039, 0.81], ["O", 0.4554, 0.5709, 0.7541], ["O", 0.4925, 0.3971, 0.3045], ["O", 0.1284, 0.9076, 0.9224], ["Nb", 0.6816, 0.8924, 0.2499], ["O", 0.3118, 0.4835, 0.5696], ["Hf", 0.6572, 0.169, 0.1702], ["O", 0.0562, 0.3065, 0.4091], ["O", 0.2829, 0.2516, 0.4876], ["O", 0.5103, 0.6113, 0.4627], ["O", 0.8041, 0.5539, 0.6309], ["Nb", 0.61, 0.9209, 0.9435], ["Hf", 0.7957, 0.1316, 0.4186], ["N", 0.647, 0.9851, 0.112], ["O", 0.1465, 0.0693, 0.3694], ["Hf", 0.8757, 0.8855, 0.5082], ["Hf", 0.1083, 0.0337, 0.5494], ["O", 0.1844, 0.8842, 0.4654], ["Hf", 0.8135, 0.7434, 0.9763], ["Nb", 0.0496, 0.1818, 0.3004], ["O", 0.781, 0.5685, 0.0341], ["Hf", 0.9619, 0.7836, 0.2314], ["O", 0.4973, 0.8038, 0.5924], ["O", 0.2539, 0.4031, 0.3336], ["Nb", 0.9379, 0.5816, 0.7481], ["O", 0.1322, 0.2247, 0.1717], ["O", 0.9235, 0.5952, 0.2251], ["N", 0.6269, 0.9671, 0.7784], ["O", 0.2754, 0.9547, 0.1338], ["O", 0.4608, 0.9438, 0.9899], ["Nb", 0.0318, 0.2791, 0.7565], ["Hf", 0.9706, 0.527, 0.0595], ["O", 0.7441, 0.0129, 0.5478], ["O", 0.7473, 0.2668, 0.5326], ["Hf", 0.4461, 0.9791, 0.1679], ["O", 0.6187, 0.3379, 0.1174], ["Hf", 0.4771, 0.4192, 0.8251], ["Hf", 0.1121, 0.7273, 0.5231], ["O", 0.4947, 0.2333, 0.4554], ["Hf", 0.4765, 0.6758, 0.2976], ["Hf", 0.2104, 0.8982, 0.2869], ["Hf", 0.2196, 0.3097, 0.0301], ["O", 0.97, 0.7543, 0.4208], ["O", 0.4341, 0.2679, 0.7087], ["O", 0.8865, 0.3773, 0.0317], ["O", 0.5841, 0.577, 0.1849], ["Hf", 0.3764, 0.2715, 0.3156], ["O", 0.6124, 0.4562, 0.5789], ["O", 0.1042, 0.1505, 0.6859], ["Nb", 0.1854, 0.4096, 0.4967], ["O", 0.0075, 0.5516, 0.8876], ["N", 0.7334, 0.5056, 0.3808], ["O", 0.7179, 0.2585, 0.3126], ["O", 0.0996, 0.38, 0.6341], ["Hf", 0.6264, 0.3675, 0.4141], ["O", 0.8023, 0.9287, 0.9407], ["O", 0.0513, 0.6444, 0.6587], ["O", 0.8441, 0.9086, 0.336], ["O", 0.1303, 0.4708, 0.113], ["O", 0.4984, 0.0275, 0.563], ["O", 0.9862, 0.089, 0.0249], ["O", 0.279, 0.7447, 0.5972], ["Nb", 0.6218, 0.9253, 0.6247], ["O", 0.4868, 0.1506, 0.2089], ["O", 0.2885, 0.0419, 0.5908], ["O", 0.637, 0.7635, 0.9518], ["O", 0.5624, 0.4797, 0.9651], ["O", 0.9672, 0.7265, 0.0532]]}, "run_times": ["r²SCAN and HSE06 on the channel's crystal in our DFT code (8 atoms): 279 s on 16 vCPUs (AMD EPYC).", "melt, quench and vibrations of the glass with PET-MAD, 6 runs (101 atoms): 1,010 to 2,439 s each on 4 vCPUs (AMD EPYC, Intel Xeon).", "r²SCAN relaxation of the glass in our DFT code, 6 runs (101 atoms): 142 to 716 s each on 16 vCPUs (AMD EPYC, Intel Xeon).", "levels of the glass in our DFT code, once with HSE06 and twice with dielectric-dependent PBE0, 6 runs (101 atoms): 367 to 940 s each on 16 vCPUs (AMD EPYC, Intel Xeon).", "melt and quench of the insulator on the channel with PET-MAD, 10 runs (240 atoms): 1,214 to 1,780 s each on 16 vCPUs (AMD EPYC).", "r²SCAN relaxation of the stack in our DFT code, 10 runs (240 atoms): 435 to 1,199 s each on 16 vCPUs (Intel Xeon)."]}